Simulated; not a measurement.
{"formula": "CsCeCoSe3", "space_group": "Cmcm", "property": "electric field gradients and quadrupole couplings", "method": {"name": "r²SCAN+rVV10", "program": "dft", "known_error": "In our tests on 74 crystals, none a known magnet or with a U, 83 quadrupole couplings lay typically 10% from the measured ones, but small ones can be far off, and in four salts with nearly degenerate d orbitals Fe's Mössbauer splittings were mostly 1.6 to 3 times too large."}, "notes": ["The gradients are for atoms at rest. Vzz is the tensor's principal value of largest size. A coupling is the size of eQVzz/h, for the isotope's tabulated quadrupole moment Q (Stone, IAEA, INDC(NDS)-0833, 2021). A site's number counts its element's sites in the structure's order.", "Spin–orbit coupling is left out, which can move the gradients at and beside Ce. In our tests it moved some heavy elements' by next to nothing, and Bi's in Bi₂Se₃ by over half.", "The gradients are those of the magnetic state, whose order, uneven filling of the orbitals or slight distortion can give a site a gradient or an asymmetry that the structure's symmetry forbids. Where it makes a site's atoms differ, the largest is given. An NQR line leaves out the hyperfine field of that order, which would split it.", "The remaining notes are on the crystal's structure and ground state.", "r²SCAN leaves the 4f electron of trivalent Ce at the Fermi level, which can make an insulator a metal. A partly filled 4f shell has several states in r²SCAN, and a calculation can end in one that is up to 0.1 eV per atom above the lowest.", "Without a U, r²SCAN+rVV10 can turn an insulating sulfide or selenide with moments into a metal, as r²SCAN did GaV₄S₈ in our tests, though most such metals had no gap in HSE06 either.", "r²SCAN+rVV10 can give a metal moments that are too large, or that the real one lacks, and can choose the wrong order."], "caution": "Some of these results are doubtful; see the notes after them.", "values": {"sites": {"Cs": {"Vzz_1e21_V_per_m2": 4.72, "asymmetry": 0.98, "isotope": "133Cs", "quadrupole_coupling_size_MHz": 0.391, "highest_NQR_line_MHz": 0.075}, "Ce": {"Vzz_1e21_V_per_m2": null}, "Co": {"Vzz_1e21_V_per_m2": 1.11, "asymmetry": 0.95, "Vzz_axis": "along a", "isotope": "59Co", "quadrupole_coupling_size_MHz": 11.3, "highest_NQR_line_MHz": 2.19}, "Se1": {"Vzz_1e21_V_per_m2": 10.5, "asymmetry": 0.78}, "Se2": {"Vzz_1e21_V_per_m2": 11.2, "asymmetry": 0.26}}}, "structure": {"cell": {"a": 4.198, "b": 15.751, "c": 11.046}, "sites": [["Cs", "4c", 0, 0.2618, 0.25], ["Ce", "4a", 0, 0, 0], ["Co", "4c", 0, 0.5357, 0.25], ["Se", "4c", 0, 0.9458, 0.25], ["Se", "8f", 0, 0.3802, 0.5674]], "relaxed_in": "r²SCAN+rVV10", "starting_structure": "a calculated one from the Alexandria database"}, "ground_state": {"method": "r²SCAN+rVV10", "program": "dft", "energy_above_hull_meV_per_atom": 0, "magnetic_order": "antiferromagnetic", "kind_of_order_is_decided_in_this_method": false}, "notes_on_the_results": {"notes": ["In 10²¹ V/m², Vzz comes out as −5.72 (asymmetry 0.61) at Ce. That isn't given as a value, since the f shell may be partly filled, and this calculation can't be relied on for which of its orbitals are filled.", "By Löwdin's projections, Co's d orbitals hold 7.53 electrons, and dxy + dx²−y² − (dxz + dyz)/2 − dz² is +0.01, with z along the axis of Vzz. These counts move charge from anions to cations, so they compare only between sites with like neighbours, and to about 0.03 electron. A positive imbalance makes Vzz more positive, but uneven p orbitals, which aren't counted, often outweigh it.", "At Cs, Se1 and Se2, a coarser mesh of k-points may change the gradient by up to a quarter, or by 0.04 × 10²¹ V/m² where it is small.", "Where the asymmetry is near 1, Vzz's sign and axis say little.", "The remaining notes are on the crystal's structure and ground state.", "The magnetic order is undecided, since the lowest states are too close to rank with confidence."]}, "run_times": {"this_property": ["r²SCAN+rVV10 single point with electric field gradients (24 atoms, 264 k-points, spin-polarised): 20 min on 16 vCPUs (Intel Xeon).", "r²SCAN+rVV10 single point with electric field gradients (24 atoms, 144 k-points, spin-polarised): 8.4 min on 32 vCPUs (Intel Xeon).", "r²SCAN+rVV10 single point (24 atoms, 144 k-points, spin-polarised): 9.8 min on 32 vCPUs (Intel Xeon).", "Together these used 15 vCPU-hours."]}}